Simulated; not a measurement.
{"material": "amorphous Hf₃₈Al₃₄Si₂₈ oxide", "family": "amorphous high-κ oxides", "design": {"base": "Al", "second": "Hf", "second_percent": 38, "third": "Si", "third_percent": 28, "fourth": null, "fourth_percent": 0, "nitrogen": 0}, "nominal_atomic_percent": {"Al": 12.01, "Hf": 13.43, "O": 64.66, "Si": 9.89}, "method": "One cell of this glass, which learned potentials quenched from the melt and DFT then relaxed. One cell's values scatter about the glass's. Springs kept the hot anions from pairing. So fast a quench leaves more disorder than a real glass has, and the composition may really crystallise or unmix. VASP then calculated the cells in r²SCAN+rVV10 at one k-point, without spin. A cell counts as relaxed if no force is over 0.15 eV/Å. A learned potential proposes how the ions follow a strain or a field, and directions in which it slides are pinned. That can leave one cell's modulus a fifth too high. The moduli are Voigt's averages, an upper bound. Neighbours are counted within 1.32 times the cation's usual distance to its three nearest anions, and their means are over the cations. The mean bond length averages each kind of bond's median. The formation energy is from the elements' crystals and molecules, whose runs had their own cutoff and k-meshes, with no correction. The electrons' responses are plain r²SCAN's. The spectrum is of independent electrons on a finer mesh, with the empty bands raised by HSE06's shift. Tauc's line is fitted where α is 30,000 to 200,000 per cm, and no gap is given where it ends well below the cells' lowest transitions. The index is at 633 nm, from ε∞ in a finite field, with that spectrum's dispersion.", "check_against_measurements": {"summary": "Against measurements on dense films and bulk glasses of oxides and oxynitrides, this method's mean error, and its root-mean-square error in a change, were: density 1% low and 5% (45 cases); Young's modulus 18% low and 21% (29 cases); index 1% high and 3% (34 cases); dielectric constant κ 3% low and 37% (76 cases); Tauc gap 13% low and 23% (31 cases, and 1 with no value). Over amorphous materials of all sorts, they were 1% high and 2% for 50 bond lengths, and 1% high and 13% for 53 coordination numbers. No formation energy or thermal conductivity was compared.", "properties": {"density": {"bar": "met", "least_change_taken_as_resolved": "12%"}, "Young's modulus": {"bar": "missed, with an error in a change of 21% (23% among films), against a bar of 11% and 64% for predicting no change", "least_change_taken_as_resolved": "26%"}, "refractive index": {"bar": "missed, with an error in a change of 4.1% among films, against a bar of 3.5% and 19% for predicting no change", "least_change_taken_as_resolved": "7%"}, "dielectric constant κ": {"bar": "missed, with an error in a change of 37% (45% among films), against a bar of 15% and 90% for predicting no change", "least_change_taken_as_resolved": "57%"}, "Tauc gap": {"bar": "missed, with an error in a change of 23%, against a bar of 9% and 39% for predicting no change", "least_change_taken_as_resolved": "26%"}, "mean bond length": {"bar": "missed, with an error in a change of 2.7% among films, against a bar of 2% and 22% for predicting no change", "least_change_taken_as_resolved": "4%"}, "mean coordination number": {"bar": "missed, with an error in a change of 13% (15% among films), against a bar of 10% and 69% for predicting no change", "least_change_taken_as_resolved": "17%"}}}, "atoms_in_the_cell": {"Al": 12, "Hf": 14, "O": 66, "Si": 10}, "density_g_per_cm3": 5.429, "youngs_modulus_gpa": 111.685, "mean_coordination": 5.111, "mean_bond_length_angstrom": 1.919, "formation_energy_ev_per_atom": -3.317, "bulk_modulus_gpa": 86.872, "shear_modulus_gpa": 43.432, "failures": [], "structure_from_the_learned_potential": {"cubic_cell_side_angstrom": 10.853, "positions_angstrom": {"Al": [[8.485, 10.205, 10.636], [5.667, 8.867, 0.3], [6.994, 5.66, 0.854], [8.741, 7.423, 7.61], [8.791, 5.301, 5.425], [2.521, 8.794, 3.533], [6.395, 5.707, 8.736], [4.801, 8.484, 5.755], [8.866, 9.662, 3.703], [0.517, 4.17, 3.649], [9.376, 5.815, 10.601], [10.753, 3.157, 1.131]], "Hf": [[3.199, 8.904, 9.09], [0.831, 6.498, 5.752], [1.467, 6.405, 1.943], [5.088, 0.819, 10.102], [3.021, 3.523, 0.862], [3.946, 5.708, 4.258], [1.594, 9.652, 6.177], [9.305, 2.566, 9.585], [0.709, 0.168, 9.356], [6.361, 9.137, 8.024], [3.293, 5.407, 7.89], [0.05, 1.309, 4.21], [0.674, 7.074, 9.062], [0.59, 3.253, 6.663]], "O": [[5.762, 6.944, 0.953], [0.835, 7.963, 7.184], [10.528, 5.793, 2.839], [1.423, 1.83, 8.285], [3.108, 0.1, 10.557], [1.096, 5.428, 7.638], [10.799, 10.53, 7.424], [5.137, 4.262, 5.014], [2.906, 10.107, 2.416], [0.295, 6.317, 0.092], [5.147, 7.092, 4.789], [7.37, 2.6, 8.989], [1.134, 8.978, 9.648], [9.614, 9.212, 0.638], [8.176, 5.593, 3.839], [5.016, 9.658, 9.567], [10.344, 2.816, 2.808], [9.522, 6.765, 9.038], [10.511, 4.67, 5.299], [6.14, 2.384, 6.622], [8.535, 6.385, 1.299], [7.229, 9.016, 10.259], [6.349, 0.381, 8.499], [7.025, 7.129, 7.915], [4.928, 2.512, 0.482], [10.262, 1.883, 5.926], [2.673, 6.89, 9.13], [4.868, 5.931, 9.649], [10.045, 3.453, 8.101], [7.414, 10.317, 3.052], [8.332, 0.932, 7.106], [8.544, 9.203, 7.596], [0.904, 8.352, 2.056], [9.394, 10.25, 5.251], [9.086, 8.016, 3.325], [10.241, 10.495, 2.845], [3.173, 5.676, 0.799], [4.136, 1.743, 8.688], [5.362, 4.77, 7.586], [6.164, 1.762, 2.63], [9.485, 6.743, 6.197], [1.165, 8.164, 4.68], [0.209, 2.055, 10.642], [7.53, 5.435, 10.046], [7.57, 4.543, 6.356], [6.169, 9.49, 6.153], [1.804, 5.441, 3.91], [1.271, 4.194, 1.655], [2.482, 10.292, 7.884], [4.451, 8.189, 7.572], [0.918, 10.643, 0.768], [2.439, 1.768, 1.582], [7.677, 0.715, 0.644], [9.516, 0.375, 9.563], [5.517, 10.435, 1.162], [9.544, 4.045, 0.149], [3.144, 7.243, 2.893], [3.903, 8.181, 0.174], [1.433, 0.108, 4.771], [2.98, 6.126, 6.056], [2.785, 3.518, 7.124], [3.364, 9.232, 5.117], [1.312, 2.883, 4.633], [4.272, 3.907, 2.468], [6.71, 4.18, 1.624], [2.84, 3.779, 9.645]], "Si": [[9.056, 6.502, 2.871], [2.83, 2.61, 8.478], [7.038, 1.64, 7.727], [10.815, 9.587, 1.599], [6.061, 3.979, 6.276], [5.599, 3.098, 1.92], [4.309, 6.616, 0.166], [6.743, 0.387, 1.963], [9.269, 10.506, 6.836], [2.461, 0.197, 1.235]]}}, "structure_relaxed_by_dft": {"cubic_cell_side_angstrom": 10.836, "positions_angstrom": {"Al": [[8.455, 10.198, 10.602], [5.642, 8.851, 0.307], [6.98, 5.666, 0.856], [8.723, 7.412, 7.598], [8.788, 5.288, 5.429], [2.525, 8.787, 3.534], [6.394, 5.675, 8.718], [4.813, 8.463, 5.744], [8.845, 9.65, 3.71], [0.517, 4.163, 3.634], [9.361, 5.808, 10.583], [10.738, 3.144, 1.124]], "Hf": [[3.192, 8.889, 9.069], [0.847, 6.482, 5.729], [1.462, 6.399, 1.943], [5.113, 0.824, 10.096], [3.004, 3.518, 0.857], [3.951, 5.706, 4.236], [1.591, 9.639, 6.165], [9.283, 2.565, 9.567], [0.721, 0.163, 9.344], [6.349, 9.118, 8.024], [3.305, 5.403, 7.873], [0.055, 1.31, 4.201], [0.68, 7.051, 9.043], [0.602, 3.245, 6.661]], "O": [[5.744, 6.947, 0.948], [0.864, 7.946, 7.171], [10.514, 5.789, 2.853], [1.43, 1.825, 8.264], [3.101, 0.117, 10.537], [1.107, 5.41, 7.617], [10.79, 10.504, 7.423], [5.15, 4.26, 4.984], [2.899, 10.084, 2.406], [0.297, 6.297, 0.095], [5.172, 7.08, 4.769], [7.336, 2.609, 8.978], [1.131, 8.958, 9.632], [9.576, 9.206, 0.63], [8.159, 5.576, 3.846], [4.998, 9.652, 9.556], [10.32, 2.808, 2.801], [9.508, 6.751, 9.021], [10.497, 4.658, 5.286], [6.128, 2.369, 6.595], [8.525, 6.379, 1.301], [7.2, 9.002, 10.241], [6.358, 0.37, 8.492], [7.011, 7.107, 7.903], [4.913, 2.52, 0.491], [10.266, 1.858, 5.934], [2.676, 6.868, 9.129], [4.867, 5.911, 9.631], [10.021, 3.459, 8.081], [7.406, 10.315, 3.044], [8.333, 0.944, 7.11], [8.534, 9.189, 7.605], [0.884, 8.335, 2.045], [9.379, 10.227, 5.256], [9.056, 8.007, 3.327], [10.212, 10.484, 2.841], [3.153, 5.661, 0.789], [4.154, 1.735, 8.68], [5.35, 4.756, 7.564], [6.144, 1.771, 2.64], [9.483, 6.736, 6.192], [1.165, 8.152, 4.658], [0.221, 2.054, 10.612], [7.523, 5.426, 10.035], [7.568, 4.531, 6.366], [6.174, 9.479, 6.148], [1.808, 5.431, 3.906], [1.26, 4.188, 1.667], [2.477, 10.285, 7.872], [4.449, 8.162, 7.558], [0.907, 10.623, 0.762], [2.417, 1.77, 1.594], [7.605, 0.724, 0.611], [9.496, 0.384, 9.552], [5.479, 10.414, 1.179], [9.532, 4.039, 0.148], [3.145, 7.234, 2.885], [3.881, 8.17, 0.168], [1.431, 0.087, 4.729], [2.989, 6.128, 6.038], [2.805, 3.511, 7.103], [3.366, 9.199, 5.121], [1.315, 2.878, 4.629], [4.245, 3.923, 2.472], [6.688, 4.194, 1.638], [2.842, 3.767, 9.625]], "Si": [[9.035, 6.491, 2.875], [2.844, 2.598, 8.454], [7.023, 1.638, 7.712], [10.78, 9.573, 1.593], [6.056, 3.966, 6.256], [5.577, 3.11, 1.933], [4.285, 6.605, 0.157], [6.706, 0.392, 1.965], [9.259, 10.492, 6.843], [2.451, 0.2, 1.231]]}}, "run_times": ["melt and quench on the learned potential PET-MAD-S 1.6 (with VASP's single points, to correct its pressure), 6 runs (99 to 102 atoms): 6,050 to 8,520 s each on 4 vCPUs (AMD EPYC).", "r²SCAN+rVV10 relaxation in VASP, 6 runs (99 to 102 atoms): 312 to 884 s each on 16 vCPUs (AMD EPYC, Intel Xeon).", "r²SCAN response to a field in VASP, 4 runs (99 to 102 atoms): 658 to 1,421 s each on 16 vCPUs (AMD EPYC, Intel Xeon).", "r²SCAN+rVV10 force constants in VASP, 4 runs (99 to 102 atoms): 469 to 797 s each on 16 vCPUs (AMD EPYC, Intel Xeon).", "r²SCAN+rVV10 elastic constants in VASP, 6 runs (99 to 102 atoms): 694 to 1,452 s each on 16 vCPUs (AMD EPYC, Intel Xeon).", "HSE06 levels in VASP, 4 runs (99 to 102 atoms): 135 to 215 s each on 16 vCPUs (AMD EPYC, Intel Xeon).", "r²SCAN optical spectrum in VASP, 4 runs (99 to 102 atoms): 367 to 886 s each on 16 vCPUs (AMD EPYC, Intel Xeon)."]}